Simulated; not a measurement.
{"formula": "Ca6AgAu3", "space_group": "P2_1/m", "property": "orbital make-up of the electronic states", "method": {"name": "r²SCAN, with Löwdin's projections of the states", "program": "our DFT code", "known_error": "In our tests on 61 crystals, our DFT code and VASP agreed within 0.05 eV on a centre and 1 point on a share nine times in ten, but another choice of orbitals often changes a share by 10 to 60% of itself, and typically moves a centre by 0.1 eV, or by 0.3 for an early metal's d and 0.7 for a metal's p."}, "notes": ["Our DFT code projects the states on free atoms' orbitals, made orthogonal by Löwdin's method, and our own script averages over energy, so counts and shares are approximate.", "A shell's centre is the mean energy of the middle 80% of its filled states, over all its element's atoms, and its marks are the means around their 10% and 90% points. Its count includes its share of the bonds, so a formally empty shell has one too.", "Energies are from the Fermi level, and states are counted down to −12 eV. A shell may have gaps between its marks, so its centre is a mean and needn't be a level. Weight in a distant band can pull a mark far out, and the centre too.", "Densities of states are of both spins, and are converged to about 5%, except beside narrow peaks and in dips. Those at the Fermi level are averaged over about 0.1 eV, so beside a steep edge they take in its tail.", "The empty d shell of Ca is projected on for the shares, and not for the counts.", "The d shell of Ca is wide enough to take in part of the neighbours' states, so its weight at the Fermi level can be too high.", "These states are calculated without spin–orbit coupling, which would split Au 5d."], "caution": "Some of these results are doubtful; see the notes after them.", "structure": {"cell": {"a": 11.025, "b": 4.327, "c": 13.031, "beta": 110.12}, "sites": [["Ca", "2e", 0.0241, 0.25, 0.3877], ["Ca", "2e", 0.0762, 0.25, 0.909], ["Ca", "2e", 0.3925, 0.25, 0.568], ["Ca", "2e", 0.6566, 0.25, 0.9027], ["Ca", "2e", 0.6627, 0.25, 0.204], ["Ca", "2e", 0.7553, 0.25, 0.6786], ["Ag", "2e", 0.4223, 0.25, 0.2908], ["Au", "2e", 0.1368, 0.25, 0.1597], ["Au", "2e", 0.3988, 0.25, 0.9633], ["Au", "2e", 0.8041, 0.25, 0.4659]], "relaxed_in": "r²SCAN", "starting_structure": "a calculated one from the Alexandria database"}, "values": {"filled_shells": {"Ag 4d": {"electrons_per_atom": 9.9, "centre_eV": -5.16, "lower_mark_eV": -5.5, "upper_mark_eV": -4.6}, "Au 5d": {"electrons_per_atom": 9.9, "centre_eV": -4.84, "lower_mark_eV": -5.3, "upper_mark_eV": -4.3}}, "states_at_the_fermi_level_per_eV_per_atom": 0.66, "mean_states_per_eV_per_atom_in_ranges_from_the_fermi_level": {"−1.5 to 0 eV": 0.44, "−0.3 to 0 eV": 0.55, "0 to 0.3 eV": 0.62, "0 to 1.5 eV": 0.84}, "shares_at_the_fermi_level_percent": {"Ca 3d": 50, "Au 5d": 2, "the rest": 48}, "states_at_the_fermi_level_per_eV_per_atom_of_its_element": {"Ca 3d": 0.55, "Ag 4d": 0.031, "Au 5d": 0.035}}, "ground_state": {"method": "r²SCAN", "program": "our DFT code", "energy_above_hull_meV_per_atom": 74, "magnetic_order": "none"}, "notes_on_the_results": {"notes": ["Within 1.5 eV of the Fermi level the density of states, per eV and atom and averaged over about 0.1 eV, is highest (1.15) at +1.15 eV. Within 1.5 eV of the Fermi level it is lowest (0.33) at −0.85 eV.", "The rest of the states lies in shells that aren't named, such as most elements' outer s, or in no orbital, as between the atoms. At the Fermi level it is so large that the named shells are a poor description. Most metals' empty p shells aren't projected on, so their neighbours' counts and shares take in part of that weight."]}, "run_times": {"this_property": ["Our DFT code, r²SCAN single point with density of states, 2 runs (20 atoms, 96 k-points, 630-point k-mesh for the density of states): 63 s to 3.4 min each on 16 vCPUs.", "Of these, the runs added for the analysis of the shells (methods run: r²SCAN) used 55 vCPU-minutes.", "Of these, the runs added for the analysis of the Fermi level (methods run: r²SCAN) used 17 vCPU-minutes.", "A calculation may also rest on runs that weren't added for it."]}}